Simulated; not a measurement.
{"formula": "CaRhGe2", "space_group": "Cmcm", "property": "plasma frequency and Fermi velocity", "method": {"name": "r²SCAN", "program": "The DFT code and BoltzTraP2 26.3.1", "known_error": "In our tests on 28 metals, its plasma frequencies missed the measured ones by 13% in the median and were mostly too high, most of all in the magnets Fe and FeSn, at 1.7 and 2.6 times the measured."}, "notes": ["BoltzTraP2 interpolated the bands from 572 irreducible k-points. The sums over the Fermi surface are at 300 K, without spin–orbit coupling. The plasma frequency is Drude's, unscreened. All electrons are taken to have one mean free path λ, which isn't calculated. Correlations that make electrons heavier are left out."], "structure": {"cell": {"a": 4.391, "b": 17.567, "c": 4.102}, "sites": [["Ca", "4c", 0, 0.1063, 0.25], ["Rh", "4c", 0, 0.3217, 0.25], ["Ge", "4c", 0, 0.4586, 0.25], ["Ge", "4c", 0, 0.7541, 0.25]], "relaxed_in": "r²SCAN", "starting_structure": "a calculated one from the Alexandria database"}, "values": {"plasma_frequency_eV": 4.94, "rms_fermi_velocity_1e5_m_per_s": 6.66, "resistivity_times_mean_free_path_1e-16_ohm_m2": 13.8, "lowest_plasma_frequency_eV": 3.64, "highest_plasma_frequency_eV": 5.97, "resistivity_times_mean_free_path_along_best_axis_1e-16_ohm_m2": 9.29, "resistivity_times_mean_free_path_along_worst_axis_1e-16_ohm_m2": 24.6}, "ground_state": {"method": "r²SCAN", "program": "dft", "energy_above_hull_meV_per_atom": 62, "magnetic_order": "none"}, "notes_on_the_results": {"notes": ["The plasma frequency is 5.97 eV along c, 4.94 along a and 3.64 along b, with a root mean square of 4.94. On their own k-mesh, these sums have 0.42 states per eV and atom at the Fermi level.", "The resistivity times λ is 9.29 × 10⁻¹⁶ Ω m² along c, 14.6 along a and 24.6 along b, with a harmonic mean of 13.8."]}, "run_times": {"this_property": ["r²SCAN single point with band energies (8 atoms, 270 k-points, bands at 88 k-points): 31 s on 4 vCPUs (Intel Xeon).", "r²SCAN single point with band energies, 4 runs (8 atoms, 270 k-points): from 12 s (bands at 320 k-points) to 32 s (bands at 572 k-points) on 16 vCPUs (Intel Xeon), summing to 72 s.", "BoltzTraP2, band interpolation and Boltzmann transport, 3 runs (8 atoms, 6 bands): from 4 s (88 irreducible k-points) to 7 s (572 irreducible k-points) on 4 vCPUs (AMD EPYC), summing to 16 s.", "Together these used 22 vCPU-minutes."]}}